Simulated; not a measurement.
{"formula": "CaY2F8", "space_group": "Fmm2", "property": "electric field gradients and quadrupole couplings", "method": {"name": "r²SCAN", "program": "dft", "known_error": "In our tests on 74 crystals, 83 quadrupole couplings of various elements lay typically 10% from the measured ones, and within 25% four times in five, though small ones can be far off."}, "notes": ["The gradients are for atoms at rest. Vzz is the tensor's principal value of largest size. A coupling is the size of eQVzz/h, for the isotope's tabulated quadrupole moment Q (Stone, IAEA, INDC(NDS)-0833, 2021). A site's number counts its element's sites in the structure's order.", "The remaining notes are on the crystal's structure and ground state.", "The gap of a halide in r²SCAN is typically 25 to 35% too narrow, by our tests."], "caution": "Some of these results are doubtful; see the notes after them.", "values": {"sites": {"Ca": {"Vzz_1e21_V_per_m2": 1.37, "asymmetry": 0.59, "Vzz_axis": "along a", "isotope": "43Ca", "quadrupole_coupling_size_MHz": 1.35, "highest_NQR_line_MHz": 0.279}, "Y": {"Vzz_1e21_V_per_m2": -1.17, "asymmetry": 0.79}, "F1": {"Vzz_1e21_V_per_m2": 2.07, "asymmetry": 0.82}, "F2": {"Vzz_1e21_V_per_m2": 3.67, "asymmetry": 0.37}, "F3": {"Vzz_1e21_V_per_m2": 4.51, "asymmetry": 0.02}, "F4": {"Vzz_1e21_V_per_m2": 2.86, "asymmetry": 0.78}}}, "structure": {"cell": {"a": 7.135, "b": 10.721, "c": 8.369}, "sites": [["Ca", "4a", 0, 0, 0], ["Y", "8c", 0, 0.1791, 0.4068], ["F", "4a", 0, 0, 0.2593], ["F", "4a", 0, 0, 0.5527], ["F", "8c", 0, 0.2281, 0.1462], ["F", "16e", 0.1922, 0.1404, 0.8957]], "relaxed_in": "r²SCAN", "starting_structure": "a calculated one from the Alexandria database"}, "ground_state": {"method": "r²SCAN", "program": "dft", "energy_above_hull_meV_per_atom": 52, "magnetic_order": "none"}, "notes_on_the_results": {"notes": ["Where the asymmetry is near 1, Vzz's sign and axis say little."]}, "run_times": {"this_property": ["r²SCAN single point with electric field gradients (11 atoms, 245 k-points): 12 s on 4 vCPUs (AMD EPYC)."]}}